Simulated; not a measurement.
{"series": "Permittivity and gap: perovskite BaTiO₃, as a (110) film under biaxial strain", "what_changes": "the strain", "about": "These values are gathered from the members' own records, and the series may have further members that aren't given here. A pair of members is compared in the methods that have both. The methods disagree on it if two put it in opposite orders, each by more than any stated margin, and it's otherwise too close to tell if one is within that margin. Signs are counted likewise. A percentage is null where the mean size is within the margin. Agreement between methods doesn't show that they're right.", "quantities": [{"quantity": "1000 over the static permittivity normal to the film", "methods_and_checks": ["DFT in VASP at 0 K, in small ordered cells, from structures that the learned potential PET-MAD proposed. Each functional has its own relaxations. A ferroelectric cell's permittivity is that of one frozen domain. So a dopant or strain that makes it more polar can lower it here, and yet raise it at room temperature, by bringing the Curie point nearer. No such permittivity has a check against measurements. Of the checks against measurements that bear on such cells, r²SCAN+rVV10 passed 2 and missed 3, as the members' records say."], "members": [{"member": "−2%", "note": "By formal charges, its ions' shifts give a polarisation in µC/cm² of 20.8 in r²SCAN+rVV10, 20.3 in PBEsol and 15.6 in the LDA. Its own record lists a doubt.", "r²SCAN+rVV10": 28.8, "PBEsol": 24.6, "LDA": 15.4}, {"member": "0%", "note": "By formal charges, its ions' shifts give a polarisation in µC/cm² of 23.6 in r²SCAN+rVV10, 22.8 in PBEsol and 17.7 in the LDA. Its own record lists a doubt.", "r²SCAN+rVV10": 26.5, "PBEsol": 22.8, "LDA": 14.6}, {"member": "+2%", "note": "By formal charges, its ions' shifts give a polarisation in µC/cm² of 29.1 in r²SCAN+rVV10, 28.9 in PBEsol and 24.9 in the LDA. Its own record lists a doubt.", "r²SCAN+rVV10": 24.1, "PBEsol": 21.5, "LDA": 15.7}], "agreement": {"margin": 0.4, "all methods": {"on_each_member's_sign": {"agree": 3, "disagree": 0}, "on_each_pair's_order": {"agree": 1, "disagree": 1, "too_close_to_tell": 1}}, "PBEsol against r²SCAN+rVV10": {"on_each_member's_sign": {"agree": 3, "disagree": 0}, "on_each_pair's_order": {"agree": 3, "disagree": 0}, "mean_difference": -3.5, "mean_absolute_difference_as_percent_of_the_mean_size": 13.2, "mean_absolute_difference_in_changes_between_members_as_percent_of_their_mean_size": 34.0}, "LDA against r²SCAN+rVV10": {"on_each_member's_sign": {"agree": 3, "disagree": 0}, "on_each_pair's_order": {"agree": 1, "disagree": 1, "too_close_to_tell": 1}, "mean_difference": -11.2, "mean_absolute_difference_as_percent_of_the_mean_size": 42.4, "mean_absolute_difference_in_changes_between_members_as_percent_of_their_mean_size": 106.4}}}, {"quantity": "1000 over the mean static permittivity", "methods_and_checks": ["DFT in VASP at 0 K, in small ordered cells, from structures that the learned potential PET-MAD proposed. Each functional has its own relaxations. A ferroelectric cell's permittivity is that of one frozen domain. So a dopant or strain that makes it more polar can lower it here, and yet raise it at room temperature, by bringing the Curie point nearer. No such permittivity has a check against measurements. Of the checks against measurements that bear on such cells, r²SCAN+rVV10 passed 2 and missed 3, as the members' records say."], "members": [{"member": "−2%", "note": "By formal charges, its ions' shifts give a polarisation in µC/cm² of 20.8 in r²SCAN+rVV10, 20.3 in PBEsol and 15.6 in the LDA. Its own record lists a doubt.", "r²SCAN+rVV10": 8.2, "PBEsol": 9.0, "LDA": 10.8}, {"member": "0%", "note": "By formal charges, its ions' shifts give a polarisation in µC/cm² of 23.6 in r²SCAN+rVV10, 22.8 in PBEsol and 17.7 in the LDA. Its own record lists a doubt.", "r²SCAN+rVV10": 20.8, "PBEsol": 18.2, "LDA": 11.6}, {"member": "+2%", "note": "By formal charges, its ions' shifts give a polarisation in µC/cm² of 29.1 in r²SCAN+rVV10, 28.9 in PBEsol and 24.9 in the LDA. Its own record lists a doubt.", "r²SCAN+rVV10": 28.8, "PBEsol": 25.5, "LDA": 19.2}], "agreement": {"margin": 0.4, "all methods": {"on_each_member's_sign": {"agree": 3, "disagree": 0}, "on_each_pair's_order": {"agree": 3, "disagree": 0}}, "PBEsol against r²SCAN+rVV10": {"on_each_member's_sign": {"agree": 3, "disagree": 0}, "on_each_pair's_order": {"agree": 3, "disagree": 0}, "mean_difference": -1.7, "mean_absolute_difference_as_percent_of_the_mean_size": 11.6, "mean_absolute_difference_in_changes_between_members_as_percent_of_their_mean_size": 19.9}, "LDA against r²SCAN+rVV10": {"on_each_member's_sign": {"agree": 3, "disagree": 0}, "on_each_pair's_order": {"agree": 3, "disagree": 0}, "mean_difference": -5.4, "mean_absolute_difference_as_percent_of_the_mean_size": 37.0, "mean_absolute_difference_in_changes_between_members_as_percent_of_their_mean_size": 59.2}}}, {"quantity": "the permittivity between fields of ±1 MV/cm normal to the film", "methods_and_checks": ["DFT in VASP at 0 K, in small ordered cells, from structures that the learned potential PET-MAD proposed. Each functional has its own relaxations. Of the checks against measurements that bear on such cells, r²SCAN+rVV10 passed none and missed 1, as the members' records say."], "members": [{"member": "−2%", "note": "Its own record lists a doubt.", "r²SCAN+rVV10": 34.8, "PBEsol": 41.2, "LDA": 76.9}, {"member": "0%", "note": "The field switches it in the LDA. Its own record lists a doubt.", "r²SCAN+rVV10": 38.0, "PBEsol": 44.8, "LDA": 326.0}, {"member": "+2%", "note": "Its own record lists a doubt.", "r²SCAN+rVV10": 41.6, "PBEsol": 47.4, "LDA": 68.6}], "agreement": {"margin": 1.2, "all methods": {"on_each_member's_sign": {"agree": 3, "disagree": 0}, "on_each_pair's_order": {"agree": 1, "disagree": 2}}, "PBEsol against r²SCAN+rVV10": {"on_each_member's_sign": {"agree": 3, "disagree": 0}, "on_each_pair's_order": {"agree": 3, "disagree": 0}, "mean_difference": 6.33, "mean_absolute_difference_as_percent_of_the_mean_size": 16.6, "mean_absolute_difference_in_changes_between_members_as_percent_of_their_mean_size": 14.7}, "LDA against r²SCAN+rVV10": {"on_each_member's_sign": {"agree": 3, "disagree": 0}, "on_each_pair's_order": {"agree": 1, "disagree": 2}, "mean_difference": 119.0, "mean_absolute_difference_as_percent_of_the_mean_size": 312.2, "mean_absolute_difference_in_changes_between_members_as_percent_of_their_mean_size": 3838.2}}}, {"quantity": "the gap, in eV", "methods_and_checks": ["DFT in VASP at 0 K, in small ordered cells, from structures that the learned potential PET-MAD proposed. Each functional has its own relaxations, but for the hybrids and any G₀W₀, which are on the r²SCAN+rVV10 structures. Of the checks against measurements that bear on such cells, HSE06 passed 1 and missed none, as the members' records say."], "members": [{"member": "−2%", "note": "Its own record lists a doubt.", "r²SCAN+rVV10": 2.46, "PBEsol": 2.04, "LDA": 1.91, "HSE06": 3.56, "dielectric-dependent hybrid": 3.52}, {"member": "0%", "note": "Its own record lists a doubt.", "r²SCAN+rVV10": 2.76, "PBEsol": 2.32, "LDA": 2.13, "HSE06": 3.87, "dielectric-dependent hybrid": 3.89}, {"member": "+2%", "note": "Its own record lists a doubt.", "r²SCAN+rVV10": 2.89, "PBEsol": 2.46, "LDA": 2.24, "HSE06": 4.02, "dielectric-dependent hybrid": 4.1, "G₀W₀": 4.51}], "agreement": {"margin": 0.02, "all methods": {"on_each_member's_sign": {"agree": 3, "disagree": 0}, "on_each_pair's_order": {"agree": 3, "disagree": 0}}, "PBEsol against r²SCAN+rVV10": {"on_each_member's_sign": {"agree": 3, "disagree": 0}, "on_each_pair's_order": {"agree": 3, "disagree": 0}, "mean_difference": -0.43, "mean_absolute_difference_as_percent_of_the_mean_size": 15.9, "mean_absolute_difference_in_changes_between_members_as_percent_of_their_mean_size": 4.7}, "LDA against r²SCAN+rVV10": {"on_each_member's_sign": {"agree": 3, "disagree": 0}, "on_each_pair's_order": {"agree": 3, "disagree": 0}, "mean_difference": -0.61, "mean_absolute_difference_as_percent_of_the_mean_size": 22.6, "mean_absolute_difference_in_changes_between_members_as_percent_of_their_mean_size": 23.3}, "HSE06 against r²SCAN+rVV10": {"on_each_member's_sign": {"agree": 3, "disagree": 0}, "on_each_pair's_order": {"agree": 3, "disagree": 0}, "mean_difference": 1.11, "mean_absolute_difference_as_percent_of_the_mean_size": 41.2, "mean_absolute_difference_in_changes_between_members_as_percent_of_their_mean_size": 7.0}, "dielectric-dependent hybrid against r²SCAN+rVV10": {"on_each_member's_sign": {"agree": 3, "disagree": 0}, "on_each_pair's_order": {"agree": 3, "disagree": 0}, "mean_difference": 1.13, "mean_absolute_difference_as_percent_of_the_mean_size": 41.9, "mean_absolute_difference_in_changes_between_members_as_percent_of_their_mean_size": 34.9}}}]}